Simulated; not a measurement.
{"formula": "La5Cu4AuAl15", "space_group": "I4mm", "property": "optical response and colour of a metal", "method": {"name": "r²SCAN", "program": "dft", "known_error": "In our tests on 21 metals, its reflectance near 633 nm missed the measured one by 4 percentage points in the median, but by 19 to 28 in copper, TiN and AuAl₂, and in an earlier test by 38 in VN."}, "notes": ["The spectrum is that of independent particles, without local fields or spin–orbit coupling. The free electrons' damping isn't calculated, but taken as 0.1 eV. The transitions between bands are smeared by 0.1 eV, and their lifetimes, which would smooth peaks and dips, are left out.", "A reflectance is a flat surface's at normal incidence, and the colour is that of its mirror reflection in daylight. They and ε are means over polarisations. The film is free-standing and has that mean ε, and the sunlight is AM1.5G. The sphere is far smaller than the wavelength, and a value for a range is a mean over photon energy.", "r²SCAN misplaces the f levels of La, so the transitions from or to them are unreliable.", "The lowest plasmon is taken as the first energy at which ε₁ rises through zero with an ε₂ under 2, or under 5 if that zero is sharp. The strongest peak of energy loss can lie far higher. Over 8 eV ε₁ often grazes zero, so the plasmon can be many eV wide, and another zero could have counted. Its energy hasn't been tested against measurement."], "structure": {"cell": {"a": 4.307, "c": 53.507}, "sites": [["La", "2a", 0, 0, 0], ["La", "2a", 0, 0, 0.1988], ["La", "2a", 0, 0, 0.3971], ["La", "2a", 0, 0, 0.5996], ["La", "2a", 0, 0, 0.798], ["Cu", "2a", 0, 0, 0.0726], ["Cu", "2a", 0, 0, 0.2709], ["Cu", "2a", 0, 0, 0.6718], ["Cu", "2a", 0, 0, 0.87], ["Au", "2a", 0, 0, 0.472], ["Al", "2a", 0, 0, 0.118], ["Al", "2a", 0, 0, 0.3162], ["Al", "2a", 0, 0, 0.5191], ["Al", "2a", 0, 0, 0.7172], ["Al", "2a", 0, 0, 0.9154], ["Al", "4b", 0, 0.5, 0.0498], ["Al", "4b", 0, 0.5, 0.1491], ["Al", "4b", 0, 0.5, 0.2482], ["Al", "4b", 0, 0.5, 0.3473], ["Al", "4b", 0, 0.5, 0.4463]], "relaxed_in": "r²SCAN", "starting_structure": "a calculated one from the Materials Project"}, "values": {"unscreened_plasma_energy_of_free_electrons_eV": 4.08, "least_unscreened_plasma_energy_over_polarisations_eV": 3.44, "polarisation_of_plasmon_and_onset": "across c", "lowest_plasmon_eV": 13.38, "interband_onset_eV": null, "reflectance_percent": {"450 nm": 55, "550 nm": 58, "633 nm": 59, "650 nm": 59}, "permittivity_at_633_nm": {"ε1": -2.5, "ε2": 26}, "interband_ε2": {"0.5 eV": 39, "0.75 eV": 45, "1 eV": 35, "1.25 eV": 32, "1.5 eV": 27, "2 eV": 25, "3 eV": 17, "5 eV": 9.1}, "plasmonic_quality_−ε1/ε2_at_633_nm": 0.1, "colour_CIELAB": {"L*": 81, "a*": 0, "b*": 2, "C*": 2}, "sunlight_absorbed_by_an_opaque_piece_percent": 40, "daylight_through_a_10_nm_film_percent": 19, "width_of_hyperbolic_range_eV": 0.0, "absorption_of_a_small_sphere_in_water_um2_per_um3": {"400 to 700 nm": 13, "700 to 1350 nm": 4.5}, "mean_interband_ε2_from_800_to_2500_nm": 38}, "ground_state": {"method": "r²SCAN", "program": "dft", "energy_above_hull_meV_per_atom": 2, "magnetic_order": "none"}, "notes_on_the_results": {"notes": ["The free electrons' plasma energy is 4.08 eV (4.4 across c and 3.4 along c). The plasmon is given for light polarised across c, where the crystal conducts best. That polarisation's ε₁ first rises through zero at 0.88 eV, but with an ε₂ of 32 that is too damped to count as a plasmon. The lowest zero that is sharp, or has little loss, is the plasmon at 13.38 eV.", "Up to 8 eV, the mean ε₂ of the transitions between bands has a local peak of 56 at 0.6 eV. For light polarised across c, the ε₂ of the transitions between bands is already over 1 at 0.3 eV, the lowest energy that is looked at, so no onset is given. A clear window, in which it stays under 1 just above the plasmon, is looked for only where the plasmon lies under 5 eV.", "At 633 nm, depending on the polarisation, it reflects 62% across c and 53% along c, a contrast of 9 points.", "The absorption of a small sphere of it in water has no strong, clear peak between 0.5 and 5 eV, but rises to 57 μm² per μm³ by 5 eV. The sphere's plasmon needs ε₁ near −3.5 and a small ε₂.", "From 0.88 eV to 1.81 eV, ε₁ is negative for one polarisation and positive for another, and that is the widest of several such stretches. But to count as hyperbolic it has to be larger in size than ε₂ in both, and no such range is 0.05 eV wide. Within that stretch it comes nearest at 1.11 eV, where ε is 6.2 + 38i across c and −6.3 + 38i along c."]}, "run_times": {"this_property": ["r²SCAN single point with independent-particle optics (25 atoms, 121 k-points, 302 bands, k·p interpolation between the k-points): 1.9 min on 16 vCPUs (AMD EPYC)."]}}